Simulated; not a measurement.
{"formula": "Ba2MnTaS6", "space_group": "Fm-3m", "property": "altermagnetism and spin splitting", "method": {"name": "r²SCAN", "program": "dft", "known_error": "Its classing of a given order agreed with a second analysis for all 137 antiferromagnets in our tests, so it is as sure as the calculated order and structure."}, "notes": ["The values leave out spin–orbit coupling.", "The remaining notes are on the crystal's structure and ground state.", "Without a U, r²SCAN can turn an insulating sulfide or selenide with moments into a metal, as r²SCAN did GaV₄S₈ in our tests, though most such metals had no gap in HSE06 either.", "r²SCAN can give a metal moments that are too large, or that the real one lacks, and can choose the wrong order."], "structure": {"cell": {"a": 9.712}, "sites": [["Ba", "8c", 0.25, 0.25, 0.25], ["Mn", "4a", 0, 0, 0], ["Ta", "4b", 0.5, 0.5, 0.5], ["S", "24e", 0.2505, 0, 0]], "relaxed_in": "r²SCAN", "starting_structure": "a calculated one from the Open Quantum Materials Database"}, "values": {"is_altermagnet": false, "largest_spin_moment_within_a_sphere_μB": 3.82}, "ground_state": {"method": "r²SCAN", "program": "dft", "energy_above_hull_meV_per_atom": 77, "magnetic_order": "antiferromagnetic"}, "notes_on_the_results": {"notes": ["In the calculated order, spins are opposed in 2/3 of the Mn–Mn pairs at 6.87 Å and in none at 9.71 Å. The real crystal's pattern can be another.", "It isn't an altermagnet, since a translation takes one spin's atoms to the other's, which makes the two spins' bands the same at every k-point. None of the orders that were searched is one."]}}